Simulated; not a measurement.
{"formula": "Ba3SrCl8", "space_group": "I4/mmm", "property": "orbital make-up of the electronic states", "method": {"name": "r²SCAN+rVV10, with Löwdin's projections of the states", "program": "our DFT code", "known_error": "In our tests on 61 crystals, our DFT code and VASP agreed within 0.05 eV on a centre and 1 point on a share nine times in ten, but another choice of orbitals often changes a share by 10 to 60% of itself, and typically moves a centre by 0.1 eV, or by 0.3 for an early metal's d and 0.7 for a metal's p."}, "notes": ["Our DFT code projects the states on free atoms' orbitals, made orthogonal by Löwdin's method, and our own script averages over energy, so counts and shares are approximate.", "A shell's centre is the mean energy of the middle 80% of its filled states, over all its element's atoms, and its marks are the means around their 10% and 90% points. Its count includes its share of the bonds, so a formally empty shell has one too.", "Energies are from the valence-band top, and states are counted down to −17 eV. A shell may have gaps between its marks, so its centre is a mean and needn't be a level. Weight in a distant band can pull a mark far out, and the centre too.", "The shares of the highest filled and the lowest empty state are means over any states that are degenerate with them. Those within 0.3 eV can differ, since a flatter band nearby can outweigh that state.", "The rest of the states lies in shells that aren't named, such as most elements' outer s, or in no orbital, as between the atoms. Most metals' empty p shells aren't projected on, so their neighbours' counts and shares take in part of that weight.", "The empty d shells of Ba and Sr are projected on for the shares, and not for the counts.", "The d shells of Ba and Sr are wide enough to take in part of the neighbours' states, so their weight in the filled states can be too high.", "These states are calculated without spin–orbit coupling, which would split Ba 5p.", "The remaining notes are on the crystal's structure and ground state.", "The gap of a halide in r²SCAN+rVV10 is typically 25 to 35% too narrow, by our tests."], "values": {"filled_shells": {"Ba 5p": {"electrons_per_atom": 6.0, "centre_eV": -10.23, "lower_mark_eV": -10.6, "upper_mark_eV": -10.0}, "Cl 3p": {"electrons_per_atom": 5.8, "centre_eV": -1.01, "lower_mark_eV": -1.8, "upper_mark_eV": -0.2}}, "shares_within_0.3_eV_of_the_valence_band_top_percent": {"Cl 3p": 97, "Ba 5d": 2, "the rest": 1}, "shares_within_0.3_eV_of_the_conduction_band_bottom_percent": {"Ba 5d": 73, "Cl 3p": 7, "Sr 4d": 2, "the rest": 19}, "shares_of_the_highest_filled_state_percent": {"Cl 3p": 99, "the rest": 1}, "shares_of_the_lowest_empty_state_percent": {"Ba 5d": 78, "Cl 3p": 6, "Sr 4d": 1, "the rest": 15}}, "structure": {"cell": {"a": 7.208, "c": 14.407}, "sites": [["Ba", "2a", 0, 0, 0], ["Ba", "4d", 0, 0.5, 0.25], ["Sr", "2b", 0, 0, 0.5], ["Cl", "16m", 0.2443, 0.2443, 0.3777]], "relaxed_in": "r²SCAN+rVV10", "starting_structure": "a calculated one from the Alexandria database"}, "ground_state": {"method": "r²SCAN+rVV10", "program": "our DFT code", "energy_above_hull_meV_per_atom": 22, "magnetic_order": "none"}, "notes_on_the_results": {"notes": ["The highest energy at which Ba 5p holds most of the states is −9.89 eV, and the next band begins 7.55 eV above that."]}, "run_times": {"this_property": ["Our DFT code, r²SCAN+rVV10 single point with density of states, 2 runs (12 atoms, 4×4×4 k-mesh, 9×9×9 k-mesh for the density of states): 19 to 28 s each on 16 vCPUs (Intel Xeon).", "Of these, the runs added for the analysis of the shells (methods run: r²SCAN+rVV10) used 5.1 vCPU-minutes.", "Of these, the runs added for the analysis of the band edges (methods run: r²SCAN+rVV10) used 7.5 vCPU-minutes.", "A calculation may also rest on runs that weren't added for it."]}}